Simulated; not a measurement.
{"formula": "Mg6IrPt5", "space_group": "Cmmm", "property": "electric field gradients and quadrupole couplings", "method": {"name": "r²SCAN", "program": "dft", "known_error": "These runs use's own PAW data, which differ from the ground state's."}, "notes": ["The gradients are for atoms at rest. Vzz is the tensor's principal value of largest size. A coupling is the size of eQVzz/h, for the isotope's tabulated quadrupole moment Q (Stone, IAEA, INDC(NDS)-0833, 2021). A site's number counts its element's sites in the structure's order.", "Spin–orbit coupling is left out, which can move the gradients at and beside Ir and Pt. In our tests it moved some heavy elements' by next to nothing, and Bi's in Bi₂Se₃ by over half."], "structure": {"cell": {"a": 4.249, "b": 12.74, "c": 6.791}, "sites": [["Mg", "4k", 0, 0, 0.2472], ["Mg", "8n", 0, 0.3343, 0.2472], ["Ir", "2b", 0.5, 0, 0], ["Pt", "2c", 0.5, 0, 0.5], ["Pt", "4i", 0, 0.1665, 0], ["Pt", "4j", 0, 0.1677, 0.5]], "relaxed_in": "r²SCAN", "starting_structure": "a guess, made by putting other elements into another crystal's structure, and relaxing or resizing it with learned potentials"}, "values": {"sites": {"Mg1": {"Vzz_1e21_V_per_m2": 0.54, "asymmetry": 0.74, "isotope": "25Mg", "quadrupole_coupling_size_MHz": 2.58, "highest_NQR_line_MHz": 0.712}, "Mg2": {"Vzz_1e21_V_per_m2": -0.58, "asymmetry": 0.47, "isotope": "25Mg", "quadrupole_coupling_size_MHz": 2.81, "highest_NQR_line_MHz": 0.809}, "Ir": {"Vzz_1e21_V_per_m2": 16.9, "asymmetry": 0.14, "Vzz_axis": "along c", "isotope": "191Ir", "quadrupole_coupling_size_MHz": 334, "highest_NQR_line_MHz": 168}, "Pt1": {"Vzz_1e21_V_per_m2": 10.6, "asymmetry": 0.09}, "Pt2": {"Vzz_1e21_V_per_m2": 20.9, "asymmetry": 0.08}, "Pt3": {"Vzz_1e21_V_per_m2": 17.9, "asymmetry": 0.02}}}, "ground_state": {"method": "r²SCAN", "program": "dft", "energy_above_hull_meV_per_atom": 14, "magnetic_order": "none"}, "notes_on_the_results": {"notes": ["By Löwdin's projections in the DFT code, Ir's d orbitals hold 8.66 electrons, and dxy + dx²−y² − (dxz + dyz)/2 − dz² is −0.07, with z along the axis of Vzz. These counts move charge from anions to cations, so they compare only between sites with like neighbours, and to about 0.03 electron. A positive imbalance makes Vzz more positive, but uneven p orbitals, which aren't counted, often outweigh it.", "The gradient at Pt1, Pt2 and Pt3 is what is left of large parts that cancel.", "The gradient at Ir is less sure than the known error says.", "At Mg1, Mg2, Pt1, Pt2 and Pt3, a coarser mesh of k-points may change the gradient by up to a quarter, or by 0.04 × 10²¹ V/m² where it is small.", "We haven't compared a gradient at Pt1, Pt2 and Pt3 with measurement, so the known error doesn't cover it."]}, "run_times": {"this_property": ["r²SCAN single point with electric field gradients (12 atoms, 1,050 k-points): 1.8 min on 4 vCPUs (Intel Xeon).", "r²SCAN single point with electric field gradients on a coarser k-mesh as a check (12 atoms, 480 k-points): 37 s on 4 vCPUs (Intel Xeon).", "r²SCAN single point (12 atoms, 480 k-points): 59 s on 4 vCPUs (Intel Xeon).", "Together these used 14 vCPU-minutes."]}}